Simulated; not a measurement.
{"formula": "CdZn4Te4Se", "space_group": "Imm2", "property": "core-level binding energy in X-ray photoemission", "of": {"line": "Te 3d5/2"}, "method": {"name": "HSE06 without the valence electrons' spin–orbit coupling, with a core electron taken out of one atom in a supercell of 40 atoms, and the valence electrons relaxed (ΔSCF)", "program": "dft", "known_error": "In our tests without moments, this calculation in HSE06 put 15 measured lines of elements past Ti too low by 0.4 to 2.8 eV, so only differences between one element's crystals should be set against measurements."}, "notes": ["The hole leaves the supercell charged. The DFT code adds 0.26 eV for its periodic images, with the electrons' permittivity of 7.5 to 7.6 that it gives in r²SCAN.", "Counted from the valence band's top, an energy tells as much of that top as of the atom's charge, and a spectrum that is counted from the Fermi level would lie higher.", "If the valence band's top is mainly of the p states of Te, spin–orbit coupling would raise it, and the energy with it, by tenths of an eV.", "The sites of Te are numbered as the structure lists them, and a value without a site is the mean over its atoms.", "The energies are the calculation's own, with no measured line to set their scale. In the supercell, the DFT code's search for a lower state of the electrons was off. Satellites, vibrations and surfaces are left out.", "The remaining notes are on the crystal's structure and ground state.", "The gap in r²SCAN+rVV10 is typically 20 to 30% too narrow, by our tests.", "With spin–orbit coupling a gap in r²SCAN+rVV10 is usually too narrow, so it needn't be nearer the real one than the gap without."], "structure": {"cell": {"a": 4.304, "b": 21.417, "c": 6.097}, "sites": [["Cd", "2a", 0, 0, 0], ["Zn", "4d", 0, 0.2029, 0.0334], ["Zn", "4d", 0, 0.4032, 0.0313], ["Te", "4d", 0, 0.1029, 0.2845], ["Te", "4d", 0, 0.3027, 0.2844], ["Se", "2b", 0, 0.5, 0.2459]], "relaxed_in": "r²SCAN+rVV10", "starting_structure": "a calculated one, made by putting other elements into a structure from the Materials Project or the Crystallography Open Database and relaxing it with the learned potential PET-OMat"}, "values": {"binding_energy_from_the_valence_band_top_eV": 569.05, "binding_energy_from_the_valence_band_top_by_site_eV": {"Te1": 569.03, "Te2": 569.07}, "counted_from": "the valence band's top"}, "ground_state": {"method": "r²SCAN+rVV10", "program": "dft", "energy_above_hull_meV_per_atom": 13, "magnetic_order": "none"}, "notes_on_the_results": {"notes": ["The same calculation in plain r²SCAN gives a mean of 572.02 eV. Part of that difference is the core's own, and alike in all of the element's crystals."]}, "run_times": {"this_property": ["HSE06 single point (10 atoms, 32 k-points): 40 s on 16 vCPUs (AMD EPYC).", "r²SCAN DFPT permittivity and Born charges with their ground state (10 atoms, 60 k-points, 405-point k-mesh for the density and further k-points of its own for the field's response): 1.7 min on 16 vCPUs (AMD EPYC).", "pydefect, image-charge correction: 2 s on 4 vCPUs (AMD EPYC).", "HSE06 ΔSCF core-level binding energy from a ground state and a spin-polarised core-hole run, 2 runs (40 atoms, 8 k-points): 27 to 31 min each on 32 vCPUs (Intel Xeon).", "r²SCAN+rVV10 single point (10 atoms, 32 k-points): 11 s on 4 vCPUs (AMD EPYC).", "r²SCAN single point (10 atoms, 32 k-points): 12 s on 4 vCPUs (AMD EPYC).", "r²SCAN ΔSCF core-level binding energy from a ground state and a spin-polarised core-hole run, 2 runs (40 atoms, 8 k-points): 1.9 to 2.2 min each on 16 vCPUs (AMD EPYC).", "Together these used 33 vCPU-hours."]}}